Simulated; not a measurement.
{"formula": "TlTaBr6", "space_group": "C2/c", "property": "band gap", "method": {"name": "HSE06, without phonons or spin–orbit coupling, but for the values that name the coupling", "program": "dft", "known_error": "We have no test on such crystals, and in our tests on other compounds of early transition metals HSE06 was usually wider than the measured gap, mostly an edge of absorption, by 0.4 to 1.0 eV."}, "notes": ["The change that spin–orbit coupling makes to the gap is from HSE06 made self-consistent with it.", "In our tests on five halides of Tl or Pb, HSE06's gap with the coupling was 0.4 to 1.0 eV narrower than the measured one."], "values": {"band_gap_eV": 2.53, "gap_type": "direct", "valence_top_at": "Γ", "conduction_bottom_at": "Γ", "least_direct_gap_eV": 2.53, "band_gap_with_spin_orbit_eV": 2.43, "least_direct_gap_with_spin_orbit_eV": 2.43}, "structure": {"cell": {"a": 10.331, "b": 8.988, "c": 11.11, "beta": 87.27}, "sites": [["Tl", "4e", 0, 0.0208, 0.25], ["Ta", "4c", 0.25, 0.25, 0], ["Br", "8f", 0.0267, 0.3232, 0.0762], ["Br", "8f", 0.1855, 0.2852, 0.7852], ["Br", "8f", 0.1848, 0.0207, 0.4958]], "relaxed_in": "r²SCAN+rVV10", "starting_structure": "a calculated one from the Alexandria database"}, "ground_state": {"method": "r²SCAN+rVV10", "program": "dft", "energy_above_hull_meV_per_atom": 0, "band_gap_eV": 1.98, "band_gap_with_spin_orbit_eV": 1.87, "magnetic_order": "none"}, "run_times": {"this_property": ["HSE06 single point with band energies (16 atoms, 18 k-points, bands at 5 k-points): 35 s on 16 vCPUs (Intel Xeon).", "HSE06 single point (16 atoms, 8 k-points): 16 s on 16 vCPUs (Intel Xeon).", "HSE06+SOC single point (16 atoms, 8 k-points): 85 s on 16 vCPUs (Intel Xeon).", "Together these used 36 vCPU-minutes."]}}